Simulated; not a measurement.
{"formula": "Pu2O2(CN2)", "space_group": "P-3m1", "property": "magnetic ground state among collinear orders", "method": {"name": "r²SCAN", "program": "dft", "known_error": "On compounds of Ce, Yb and the actinides in our tests, it told rightly whether a magnet has a net moment or is an antiferromagnet in 29 of 41, and gave moments to 30 of 43 that have no magnetic order."}, "notes": ["The moments are spins alone, and a site's is that within a sphere whose radius is about 0.4 of its atom's shortest bond.", "The values with spin–orbit coupling rest on a further run, with no atom moved and the spins started along c. All the others leave it out. A small change in an actinide's spin doesn't show that the coupling matters little.", "A partly filled 5f shell has several states in r²SCAN, and a calculation can end in one that is up to 0.1 eV per atom above the lowest, with another gap and another ranking of the magnetic orders.", "The moments on plutonium are the spins alone, without the orbital moment, which opposes the spin and is usually as large or larger. The real moments on plutonium, and their order, may be quite different, or they may vanish. With five 5f electrons plutonium's real moment is about 1 μB at most, and with six it is zero, so a larger spin here doesn't mean a larger real moment.", "r²SCAN puts the filled 5f levels of plutonium too high and the empty ones too low, so the real gap may be much wider than r²SCAN's.", "With spin–orbit coupling a gap in r²SCAN is usually too narrow, so it needn't be nearer the real one than the gap without."], "caution": "Some of these results are doubtful; see the notes after them.", "values": {"magnetic_order": "antiferromagnetic", "kind_of_order_is_decided_in_this_method": true, "net_moment_μB_per_formula_unit": 0.0, "site_moments_μB": {"Pu": [4.33, -4.33]}, "with_spin_orbit": {"sizes_of_spin_moments_μB": {"Pu": 4.18}}, "without_it_on_the_same_k_points": {"sizes_of_spin_moments_μB": {"Pu": 4.34}}, "list_of_orders_from_another_structure_or_filling": [{"order": "spins opposed in 2/3 of the Pu–Pu pairs at 3.74 Å and 1/3 at 5.67 Å", "energy_meV_per_magnetic_atom": -55}, {"order": "spins opposed in 1/3 of the Pu–Pu pairs at 3.74 Å and 1/3 at 5.67 Å", "energy_meV_per_magnetic_atom": -55}, {"order": "spins opposed in 1/3 of the Pu–Pu pairs at 3.74 Å and 2/3 at 5.67 Å", "energy_meV_per_magnetic_atom": -55}, {"order": "spins opposed in 2/3 of the Pu–Pu pairs at 3.74 Å and 2/3 at 5.67 Å", "energy_meV_per_magnetic_atom": -54}, {"order": "parallel spins", "energy_meV_per_magnetic_atom": 0}, {"order": "spins opposed in all of the Pu–Pu pairs at 3.74 Å and none at 5.67 Å", "energy_meV_per_magnetic_atom": 102}, {"order": "the ground state's order (spins opposed in all of the Pu–Pu pairs at 3.74 Å and all at 5.67 Å)", "energy_meV_per_magnetic_atom": 121}]}, "structure": {"cell": {"a": 3.874, "c": 8.257}, "sites": [["Pu", "2d", "1/3", "2/3", 0.3173], ["C", "1a", 0, 0, 0], ["O", "2d", "1/3", "2/3", 0.602], ["N", "2c", 0, 0, 0.1486]], "relaxed_in": "r²SCAN", "starting_structure": "a calculated one, made by putting other elements into a structure from the Materials Project or the Crystallography Open Database and relaxing it with the learned potential PET-OMat"}, "ground_state": {"method": "r²SCAN", "program": "dft", "energy_above_hull_meV_per_atom": 0}, "notes_on_the_results": {"notes": ["By their coarse meshes of k-points, the list's energies can be several meV off.", "Spins are opposed in all of the Pu–Pu pairs at 3.76 Å and in none at 3.87 Å. The spins form alternating (001) layers, 3.0 to 5.2 Å apart.", "This is the lowest state found from 11 collinear starts. The list's distances and energies, per Pu, are from rougher runs with fewer k-points, on the structure to which parallel spins first relaxed. With the two compared states relaxed and with the full k-points, this state lies 5.4 meV per Pu below parallel spins. The order that is lowest in the list ends 7.2 meV per Pu above this one. The list leaves out further states, from −50 up. In the list, the states at 0, +102 and +121 are metals.", "Parallel spins gain 66 meV per Pu by a distortion that changes the crystal's symmetry, to which an opposed order led, and the comparison allows for that. Much of that gain may come from another filling of the f orbitals, and not from the atoms' moves.", "A distortion to a lower symmetry strains the crystal by up to 1.1% and shifts atoms by up to 0.06 Å, which is averaged out in the structure that is given. Before that averaging, Pu has 4 O (1 at 2.31, 1 at 2.34 and 2 at 2.35 Å).", "The list is from before parallel spins gained 66 meV per Pu, so its differences hold much of that gain, and aren't couplings of the spins."]}}